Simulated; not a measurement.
{"formula": "Ca5Ga6O14", "space_group": "Cmc2_1", "property": "point defect", "of": {"defect": "N on O's site", "site": ["O", "8b", 0.1253, 0.1245, 0.3794]}, "method": {"name": "r²SCAN supercell at one k-point, searched from several starting structures in PBEsol, relaxed in VASP, given its energies by single points in our DFT code, corrected for its size, and set against HSE06's band edges", "program": "VASP 6.6.1 for the supercells' structures, with our DFT code for their energies, our DFT code for the band edges and the permittivity, our DFT code for the search for higher spins, and pydefect 0.10.1 for the correction", "known_error": "Twenty-four acceptors' levels were 0.26 eV from measured ones on average, and mostly too deep; formation energies were 0.5 eV off for Schottky and Frenkel pairs, nearly all in halides, and a like calculation of neutral oxygen vacancies was 0.8 eV off. All those tests but the oxygen vacancies' had VASP's energies for the supercells, and not our DFT code's. For those energies the cells weren't relaxed again in our DFT code, which would usually change the energies only slightly. A capture's relaxation and emission peak are more sensitive to that."}, "notes": ["The remaining notes are on the crystal's structure and ground state.", "The gap in r²SCAN is typically 20 to 30% too narrow, by our tests."], "values": {"host_band_gap_eV": 4.91, "stable_charges": null, "transition_levels": [{"charges": "+3/+2", "above_valence_band_eV": null, "below_conduction_band_eV": null}, {"charges": "+2/0", "above_valence_band_eV": null, "below_conduction_band_eV": null}, {"charges": "0/-1", "above_valence_band_eV": 2.58, "below_conduction_band_eV": 2.33}], "formation_energy_with_fermi_level_at_valence_band_top_eV": {"+3": null, "+2": null, "+1": null, "0": 2.41, "-1": 5.0}, "formation_energy_with_fermi_level_in_mid_gap_eV": 2.41, "growth_for_these_energies": {"favours_the_defect": "most", "chemical_potentials_from_elements_at_0_K_eV": {"N": -1.03, "O": -3.45}, "in_equilibrium_with": ["N₂ gas at 1000 K and 1 bar", "solid CaO from the Materials Project", "solid GaN from the Materials Project"]}, "unpaired_electrons": {"+3": null, "+2": null, "0": 1, "-1": 0}, "capture_of_a_carrier": {"charge_before": -1, "captures": "hole", "zero_phonon_line_eV": 2.58, "relaxation_energy_eV": 1.1, "mean_phonon_energy_meV": 50, "huang_rhys_factor": 22.1, "classical_barrier_to_nonradiative_capture_eV": 0.5, "emission_peak_if_radiative_eV": 1.48, "emission_width_at_300_K_eV": 0.64}}, "structure": {"cell": {"a": 11.49, "b": 11.269, "c": 10.473}, "sites": [["Ca", "4a", 0, 0.0268, 0], ["Ca", "8b", 0.1427, 0.316, 0.0452], ["Ca", "8b", 0.1586, 0.3999, 0.4974], ["Ga", "4a", 0, 0.1997, 0.3049], ["Ga", "4a", 0, 0.4997, 0.2799], ["Ga", "8b", 0.1437, 0.1453, 0.7371], ["Ga", "8b", 0.244, 0.097, 0.2687], ["O", "4a", 0, 0.1129, 0.6723], ["O", "4a", 0, 0.2005, 0.1314], ["O", "4a", 0, 0.3534, 0.3672], ["O", "4a", 0, 0.4884, 0.1082], ["O", "8b", 0.1253, 0.1245, 0.3794], ["O", "8b", 0.1263, 0.4342, 0.8665], ["O", "8b", 0.1608, 0.1494, 0.9096], ["O", "8b", 0.2138, 0.2781, 0.6626], ["O", "8b", 0.2346, 0.028, 0.654]], "relaxed_in": "r²SCAN", "starting_structure": "a calculated one from the Materials Project"}, "ground_state": {"method": "r²SCAN", "program": "our DFT code", "energy_above_hull_meV_per_atom": 2, "magnetic_order": "none"}, "notes_on_the_results": {"notes": ["Charges from +3 to −1 were calculated, in a supercell of 100 atoms whose images lie 11.3 Å apart. There, at one mean-value k-point, away from Γ, VASP relaxed 18 defect structures with PBEsol, and then, with r²SCAN, the best at each charge that the defect held. A relaxation stops, often at its first step in the second functional, once it is predicted to gain under 4 meV more in the first or 8 meV in the second, and that gain is counted. One that runs out of steps may have up to 50 meV left. The size correction (after Kumagai and Oba) uses a static permittivity of 7.8 to 11.8 by axis. Of three sites it is on the one that is lowest at a charge of −1, by 0.23 and 0.82 eV in PBEsol. Its other charges were started only there, and on another site its levels may differ. Of the nine sites that O has, only three were calculated.", "Aligned by the mean electrostatic potential, HSE06's valence-band top lies 0.76 eV below r²SCAN's, and its conduction-band bottom 0.34 eV above r²SCAN's, whose gap is 3.81 eV with the supercell's settings. Unless it is said below, a deep level stays put while those edges move, so its depth changes by that edge's shift.", "The formation energies and levels are from single points in our DFT code with r²SCAN, at the same k-point, on the structures that VASP relaxed: the perfect cell's and the defect's at charges of +3, +2, +1, 0 and −1. The elements' energies are our DFT code's too, as the chemical potentials are. The structures, the spins, the orbitals that decide which states count and the relaxation that follows a capture are VASP's. So are r²SCAN's own gap and band edges above, and the energy by which the perfect crystal traps a carrier, which therefore compares only roughly with the energies here.", "A charge between +2 and 0 may be stable too.", "At a charge of −1, it has 2 Ga at 1.85 Å and 1 Ca at 2.62 Å, where O had 2 Ga at 1.82 to 1.84 Å and 1 Ca at 2.56 Å, and lies 0.3 Å off the site. At a charge of 0, with one unpaired electron and 81% of the atoms' spin on one N, it has 2 Ga at 1.88 to 1.92 Å and 1 Ca at 2.78 Å, where O had 2 Ga at 1.82 to 1.84 Å and 1 Ca at 2.56 Å (of which 1 Ca is now 3.09 Å away), and lies 0.5 Å off the site. At a charge of +2, with one unpaired electron and 94% of the atoms' spin on one N and one O, it has 1 O at 1.35 Å and 2 Ga at 1.89 to 1.95 Å, where O had 2 Ga at 1.82 to 1.84 Å and 1 Ca at 2.56 Å (of which 1 Ca is now 3.00 Å away), and lies 0.5 Å off the site, and one O atom has moved 1.6 Å towards the defect's site. At a charge of +3, with two unpaired electrons and 83% of the atoms' spin on one N and one O, it has 1 O at 1.26 Å and 1 Ga at 2.01 Å, where O had 2 Ga at 1.82 to 1.84 Å and 1 Ca at 2.56 Å (of which 1 Ca is now 3.09 Å away and 1 Ga is now 2.10 Å away), and lies 0.4 Å off the site, and one O atom has moved 1.7 Å towards the defect's site.", "At a charge of +1 it or the atoms near it can rearrange, but the best such structure that was found didn't come out stable: it has 1 O at 1.56 Å, 2 Ga at 1.89 to 1.96 Å and 1 Ca at 2.74 Å, where O had 2 Ga at 1.82 to 1.84 Å and 1 Ca at 2.56 Å, and lies 0.4 Å off the site, and one O atom has moved 1.2 Å towards the defect's site.", "These energies put the crystal 2 meV per atom above its competing phases of other formulas, which is within the functional's error, so it is taken as level with them, which narrows the chemical potentials' range or fixes them.", "Where a closed shell's last filled and first empty orbitals lay close in energy and were at least partly localised, our DFT code relaxed it in r²SCAN both without spin and as a triplet. For the charge of +3, where they lay 0.83 eV apart, the triplet was then relaxed in VASP too, and there it lies 0.06 eV lower than the closed shell, and so takes its place. So the spin at +3 is unsure in r²SCAN. No state with opposed spins and no net moment was sought.", "At a charge of −1 the defect can capture a hole from the valence-band top, which frees 2.58 eV. The atoms then move, by 3.2 amu^½ Å in mass-weighted distance, and give 1.10 eV to phonons, so the emission peaks at 1.48 eV. Of that relaxation, 0.38 eV is the correction for the cell's size, mostly for the ions' polarisation beyond it. The motion and its forces are only those within the cell. By the forces that set off that motion, the phonons' mean energy is 50 meV, and so the Huang–Rhys factor is 22. That makes the band 0.55 eV wide at half its height in the cold, and 0.64 eV at 300 K. The two states' parabolas cross 0.50 eV up, which is the classical barrier to capture without light. Any error in HSE06's gap passes into these energies. Stiff modes rule the phonons' mean energy, so the Huang–Rhys factor is a lower bound. The hole is taken from its band's edge, though by this method it first traps itself in this crystal, by 1.09 eV, which would lower the zero-phonon line by as much. In our tests in GaN, this method's emission peaks were 0.15 to 0.9 eV too low.", "N₂ and O₂ are taken as no richer than at 1000 K and 1 bar, and all else is at 0 K. With the Fermi level near enough to the valence-band top its energy is below zero, so it would form until it had pushed the Fermi level back.", "By this method, the last hole at a charge of +3 is bound hardly more deeply, if at all, than one that traps itself in the perfect crystal, which gains 1.09 eV with its self-interaction avoided. So it may belong or pass to the host, and that charge may not be stable. Each charge's spin was chosen in PBEsol, unless a triplet was run as above, and at a k-point that splits degenerate levels, so a higher one may be the true one. Only the nearest neighbours are listed, so longer bonds may be left out. HSE06 often makes so wide a gap too narrow, by a few tenths of an eV or, in the widest, by over 2 eV, so levels may lie further from one edge or both than is given, and one just inside the true gap may be missed. The edges' error also passes into the formation energies of charged states, and of those with a shallow or localised carrier.", "With two or more holes, this defect may have a lower structure than the search found, since the atoms around it can then bond or move in more ways than were tried. So the values that this is likeliest to change aren't given, and the others are for the structures that were found."]}, "run_times": {"this_property": ["Our DFT code, r²SCAN single point, 7 runs: from 30 s (50 atoms, 16 k-points) to 3.8 min (100 atoms, 1 k-point, spin-polarised, charged cell) on 4 vCPUs, summing to 14 min.", "Our DFT code, HSE06 single point with band energies (50 atoms, 8 k-points, bands at 1 k-point): 5.7 min on 16 vCPUs (AMD EPYC).", "Our DFT code, r²SCAN single point with band energies (50 atoms, 32 k-points, bands at 4 k-points): 14 s on 16 vCPUs (AMD EPYC).", "Our DFT code, r²SCAN DFPT Γ-point phonons, permittivity and Born charges with their ground state (50 atoms, 16 k-points, further k-points of its own for the field's response): 5.0 min on 16 vCPUs (AMD EPYC).", "pydefect, finite-size charge corrections, 23 runs: 2 to 3 s each on 4 vCPUs, summing to 55 s.", "Our DFT code, r²SCAN relaxation of a supercell's atoms, to compare its spins, 2 runs (100 atoms, 1 k-point): 2.5 min (3 steps) and 7.1 min (spin-polarised, 7 steps) on 4 vCPUs (Intel Xeon).", "Its runs, timed or not, include those on the perfect crystal, and any on an element, but not those behind its hull of competing phases."]}}